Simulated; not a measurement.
{"formula": "La3YTi4O14", "space_group": "R-3m", "property": "Bader charges", "method": {"name": "r²SCAN, with Bader's analysis of the density", "program": "our DFT code", "known_error": "In our tests on over 100 crystals, our DFT code's and VASP's mean charges of an element differed by 0.01 e in the median, and by about 0.3 e at most, in perchlorates, where our DFT code's match a calculation with all the electrons."}, "notes": ["Sites are numbered by element in the order of the structure's list, and are given only where an element's atoms differ by 0.05 e or more.", "A Bader charge is not an oxidation state: in a salt it's usually smaller, and in an alloy it also counts how the atoms share the space.", "Our own script averages the atoms' charges, and gives any maximum of the density on a bond between two like atoms of a non-metal or metalloid to those atoms.", "The remaining notes are on the crystal's structure and ground state.", "In a wide-gap oxide of Ti, V, Nb, Ta, Mo or W, the gap in r²SCAN is typically 0 to 15% below the measured edge of absorption, by our tests."], "values": {"mean_charges_e": {"La": 2.15, "Y": 2.26, "Ti": 2.38, "O": -1.3}, "charges_of_unlike_sites_e": {"O1": -1.38, "O2": -1.28, "O3": -1.3}, "mean_basin_volumes_Å3": {"La": 17.4, "Y": 12.6, "Ti": 7.0, "O": 13.2}}, "structure": {"cell": {"a": 7.314, "c": 17.926}, "sites": [["La", "9d", 0.5, 0, 0.5], ["Y", "3a", 0, 0, 0], ["Ti", "3b", 0, 0, 0.5], ["Ti", "9e", 0.5, 0, 0], ["O", "6c", 0, 0, 0.1188], ["O", "18h", 0.1321, 0.8679, 0.441], ["O", "18h", 0.134, 0.866, 0.6902]], "relaxed_in": "r²SCAN", "starting_structure": "a calculated one from the Materials Project"}, "ground_state": {"method": "r²SCAN", "program": "our DFT code", "energy_above_hull_meV_per_atom": 50, "magnetic_order": "none"}, "run_times": {"this_property": ["Our DFT code, r²SCAN single point with Bader charges (22 atoms, 5×5×5 k-mesh): 21 s on 4 vCPUs (AMD EPYC)."]}}